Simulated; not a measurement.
{"formula": "ThMo6S8", "space_group": "R-3", "property": "band gap", "method": {"name": "HSE06, without phonons or spin–orbit coupling, but for the values that name the coupling", "program": "dft", "known_error": "In our tests on 150 semiconductors to which it gave 1 to 4 eV, HSE06 missed the measured gap by 0.3 eV on average, and was up to about 1 eV too narrow in ionic ones."}, "notes": ["HSE06's band edges were sought on its k-mesh, at points where the ground state's bands lie at or near their edges, and where its own levels pointed to a narrower gap. So a place that symmetry doesn't fix is usually taken from those bands, and is only rough.", "The change that spin–orbit coupling makes to the gap is from HSE06 made self-consistent with it.", "Coordinates of k are in the reciprocal axes of the conventional cell."], "values": {"band_gap_eV": 1.4, "gap_type": "indirect", "valence_top_at": "near k = (0.33, −0.2, 0.53)", "conduction_bottom_at": "zone-boundary point k = (0, 0, 1.5)", "least_direct_gap_eV": 1.58, "least_direct_gap_at": "near k = (0.25, −0.15, 0.61)", "band_gap_with_spin_orbit_eV": 1.39, "least_direct_gap_with_spin_orbit_eV": 1.57}, "structure": {"cell": {"a": 9.124, "c": 11.459}, "sites": [["Th", "3a", 0, 0, 0], ["Mo", "18f", 0.0175, 0.1754, 0.4041], ["S", "6c", 0, 0, 0.2417], ["S", "18f", 0.0027, 0.6231, 0.7488]], "relaxed_in": "r²SCAN", "starting_structure": "a calculated one from the Open Quantum Materials Database"}, "ground_state": {"method": "r²SCAN", "program": "dft", "energy_above_hull_meV_per_atom": 0, "band_gap_eV": 1.0, "band_gap_with_spin_orbit_eV": 0.98, "magnetic_order": "none"}, "run_times": {"this_property": ["HSE06 single point with band energies, 2 runs (15 atoms): 25 s (3×3×3 k-mesh, bands at 3 k-points) and 60 s (54 k-points, bands at 5 k-points) on 16 vCPUs (Intel Xeon).", "HSE06+SOC single point with band energies (15 atoms, 3×3×3 k-mesh, bands at 3 k-points): 3.5 min on 32 vCPUs (Intel Xeon).", "Together these used 2.2 vCPU-hours."]}}